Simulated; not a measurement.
{"formula": "Ba2AtBrF2", "space_group": "P4mm", "property": "band gap", "method": {"name": "HSE06, without phonons or spin–orbit coupling, but for the values that name the coupling", "program": "dft", "known_error": "We have no test against measurement on compounds of At, and in our tests on ten ionic halides to which it gave 4 to 6 eV, HSE06 was 1.1 to 2.6 eV narrower than the measured band gap."}, "notes": ["The change that spin–orbit coupling makes to the gap is from HSE06 made self-consistent with it.", "The remaining notes are on the crystal's structure and ground state.", "Nearly all the compounds of At from which the hull is built are copies of like elements' compounds, so a missing competing phase is likelier than usual.", "Spin–orbit coupling, left out unless a result names it, is strong in At. In our r²SCAN tests it raised four astatides' formation energies by 0.2 eV per At atom, lowered KAtF₄'s by as much, and narrowed the astatides' gaps by up to 0.9 eV."], "values": {"band_gap_eV": 5.05, "gap_type": "direct", "valence_top_at": "Γ", "conduction_bottom_at": "Γ", "least_direct_gap_eV": 5.05, "band_gap_with_spin_orbit_eV": 4.17, "least_direct_gap_with_spin_orbit_eV": 4.17}, "structure": {"cell": {"a": 4.547, "c": 8.163}, "sites": [["Ba", "1a", 0, 0, 0], ["Ba", "1b", 0.5, 0.5, 0.3389], ["At", "1a", 0, 0, 0.5476], ["Br", "1b", 0.5, 0.5, 0.8663], ["F", "2c", 0.5, 0, 0.1777]], "relaxed_in": "r²SCAN+rVV10", "starting_structure": "a guess, made by putting other elements into another crystal's structure, with its cell estimated from like compounds, by learned potentials and a fit to DFT's volumes"}, "ground_state": {"method": "r²SCAN+rVV10", "program": "dft", "energy_above_hull_meV_per_atom": 14, "band_gap_eV": 4.48, "band_gap_with_spin_orbit_eV": 3.67, "magnetic_order": "none"}, "run_times": {"this_property": ["HSE06 single point (6 atoms, 32 k-points): 12 s on 16 vCPUs (Intel Xeon).", "HSE06+SOC single point (6 atoms, 32 k-points): 66 s on 16 vCPUs (Intel Xeon).", "Together these used 21 vCPU-minutes."]}}